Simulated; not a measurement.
{"material": "amorphous SiO₂/largely crystalline HfO₂ with an oxide layer of 75% Al and 25% Lu", "family": "dipole layers between amorphous silica and largely crystalline hafnia", "design": {"dopant": "Al", "codopant": "Lu", "share": 25}, "added_cations_1e14_per_cm2": {"Al": 5.44, "Lu": 1.81}, "method": "Learned potentials made this structure. NEP89 quenched the two films, and PET-MAD relaxed them, and then, with every mass set to 25 u, melted the middle of the stack at 5000 K, held it at 3200 K for 4.5 ps, cooled it to 1400 K in 9 ps and then to 100 K, and relaxed it. r²SCAN at 500 eV (PAW, Γ point, dipole correction) then relaxed it for up to 12 steps, towards 0.12 eV/Å. Atoms tagged 0 stayed where the potentials put them, and those tagged 2 moved as one body. The undoped stacks' and crystalline oxides' values were calculated beforehand in the DFT code, with the same PAW files. A threshold shift is the vacuum step of a blank, which is the same stack with a layer of HfO₂, less this stack's.", "check_against_measurements": "This method missed its check: for six elements, differences between mean shifts were 0.32 V off, where 0.25 was allowed and predicting no change gives 0.44. That supports a large change's direction, and not its size. The other quantities are unchecked. Measured with Al alone, in other stacks: +40 mV for each 10¹⁴/cm² (Suarez-Segovia et al., IEEE Electron Device Letters), and +0.12 V for 0.56 nm of its oxide (Zheng et al., IEEE Transactions on Electron Devices, 2022). No measured shift was compared for Lu.", "limits": "There is no silicon channel, gate metal or fixed charge, and the layer was put at the interface by hand. The potentials have no explicit long-range electrostatics. PET-MAD's energies favour large dipoles more than r²SCAN's do, so it probably exaggerates differences between layers. The slab's free faces can set its gap. The melt's height is fixed by an assumed volume for each oxide, which the added thickness mostly repeats.", "note": "This is one small glass. Its step scatters from glass to glass by 0.6 to 1.2 V, depending on the layer, so only the mean of many is a prediction. A state's shares are as the DFT code divides it among the atoms, and another division would give other shares.", "zero_of_the_shifts": "The blank only adds HfO₂ to HfO₂, which should shift nothing, yet its vacuum step lies 0.26 ± 0.05 V from that of the stack with no layer, for an unknown cause. So the zero of these shifts is unsure by about that much, and those from the blank were mostly more negative than the measured ones. This layer's mean shift is negative from the blank and positive from the stack with no layer, so the calculation doesn't show which way it moves a threshold.", "threshold_shift_of_all_cells_V": {"mean": -0.041, "standard_error": 0.077, "cells": 127, "mean_from_the_stack_with_no_layer": 0.223}, "r2SCAN": {"vacuum_step_hafnia_less_silica_eV": -0.404, "slab_gap_eV": 3.919, "highest_filled_state_shares": {"O": 0.96, "Si": 0.0, "Hf": 0.04, "Lu": 0.0, "Al": 0.0}, "lowest_empty_state_shares": {"O": 0.46, "Si": 0.01, "Hf": 0.49, "Lu": 0.02, "Al": 0.03}, "threshold_shift_V": -0.512, "largest_force_left_eV_per_angstrom": 0.082, "dopants": {"Al": {"effective_coordination_number": 4.04, "oxygen_bond_angstrom": 1.805, "share_of_its_oxygens_on_Si": 0.18, "share_of_its_oxygens_on_Hf": 0.91}, "Lu": {"effective_coordination_number": 5.52, "oxygen_bond_angstrom": 2.271, "share_of_its_oxygens_on_Si": 0.5, "share_of_its_oxygens_on_Hf": 0.67}}, "Si_O_Si_bridges": 44, "oxygens_on_one_Si": 8, "O_O_bonds": 0}, "structure_from_the_learned_potentials": {"cell_angstrom": [10.5, 10.5, 29.0], "elements": "O O O O O O O O O O Si O O Si O Si O Si Si Si O O Si O Si Si O O O O O O O O O Si Si Si Si O O O O Si Si Si Si O O O O O O Si O Si Si Si O Si Si O O O Si O O O O O O O O O Hf O O Hf O O O O Hf Hf O Hf Hf O O O O O O O Hf Hf Hf O O O Hf O O O O Hf O O O O O Hf Hf O O O O Hf O O O Hf Hf O O Hf Hf O O O Hf O Hf O O Hf Hf O Hf O Hf O O O Lu O Al O O O O O Al O Al O Al Lu O O Al Al O O", "tags": "11111101011001100110110011000111111010000000110010101101010001010100000021221212222211112112111112211221111222121222221121212211222221111121221111111111111111111111", "positions_angstrom": [[1.852, 5.546, 12.278], [4.219, 6.578, 12.894], [9.38, 9.761, 10.83], [1.243, 0.439, 10.117], [9.998, 5.174, 11.15], [0.281, 2.931, 13.867], [4.453, 9.65, 6.904], [8.393, 3.17, 12.799], [8.537, 1.467, 6.456], [8.472, 7.206, 10.663], [3.413, 5.513, 11.935], [7.376, 3.233, 5.143], [0.946, 4.693, 7.144], [3.59, 2.574, 12.544], [5.749, 0.024, 10.662], [6.876, 3.673, 9.066], [5.668, 2.308, 6.668], [5.411, 0.146, 12.231], [1.306, 2.043, 10.416], [7.638, 4.477, 6.184], [7.564, 4.712, 10.092], [6.96, 2.124, 9.581], [7.037, 1.801, 5.928], [3.736, 7.984, 8.963], [9.745, 2.326, 12.751], [10.358, 10.259, 9.642], [4.227, 7.091, 6.557], [0.634, 2.072, 6.736], [2.06, 8.692, 7.038], [0.267, 7.598, 11.811], [4.045, 4.091, 12.318], [3.765, 5.854, 10.395], [6.823, 0.031, 13.021], [10.47, 2.372, 11.278], [6.277, 7.717, 13.806], [10.15, 5.696, 7.168], [9.334, 8.295, 11.508], [1.544, 3.213, 7.474], [5.978, 0.838, 9.315], [6.539, 0.26, 5.551], [0.088, 8.867, 8.87], [5.784, 6.479, 8.533], [7.687, 3.846, 7.682], [4.573, 2.698, 7.794], [5.878, 6.805, 12.534], [4.773, 6.962, 9.731], [0.469, 8.68, 7.288], [9.09, 5.178, 6.043], [5.709, 7.418, 11.004], [5.279, 3.87, 8.708], [4.253, 9.646, 12.645], [10.352, 9.984, 6.512], [2.6, 2.194, 11.362], [8.293, 10.17, 13.528], [9.738, 0.863, 8.643], [0.315, 6.024, 12.264], [5.798, 6.813, 6.926], [8.855, 5.698, 10.125], [4.536, 1.378, 8.749], [9.944, 0.983, 7.042], [3.575, 8.362, 7.374], [8.708, 8.64, 12.997], [6.461, 5.6, 6.097], [3.046, 2.368, 14.059], [6.073, 9.755, 6.767], [4.952, 1.684, 12.622], [9.519, 5.755, 8.661], [6.605, 8.215, 6.615], [3.15, 3.108, 7.133], [6.627, 10.364, 8.183], [1.504, 2.949, 9.061], [10.481, 7.232, 6.771], [4.637, 1.421, 22.04], [10.217, 6.08, 16.306], [1.135, 8.142, 23.43], [1.132, 9.396, 21.846], [4.63, 5.771, 18.014], [6.384, 5.557, 22.329], [7.369, 5.324, 17.826], [1.137, 6.67, 22.042], [6.383, 4.182, 23.8], [8.131, 9.398, 21.847], [9.884, 5.559, 22.329], [4.636, 2.89, 23.431], [6.307, 5.407, 20.228], [1.191, 5.118, 19.752], [10.211, 4.391, 15.289], [6.874, 7.891, 16.71], [8.134, 6.673, 22.039], [4.48, 3.424, 16.626], [2.614, 6.032, 15.738], [1.138, 4.144, 21.85], [7.148, 2.824, 18.663], [6.37, 0.262, 20.145], [6.672, 9.999, 16.576], [1.176, 10.105, 19.403], [4.815, 1.928, 15.36], [2.886, 1.743, 23.857], [2.884, 4.184, 23.808], [2.904, 9.269, 18.396], [8.012, 4.424, 19.638], [9.88, 1.744, 23.857], [2.886, 6.994, 23.857], [9.462, 2.806, 19.452], [8.308, 0.058, 17.787], [1.301, 7.43, 16.595], [10.101, 5.872, 13.702], [6.384, 9.434, 23.805], [8.135, 1.426, 22.031], [4.635, 6.672, 22.038], [1.539, 3.585, 18.635], [9.882, 0.308, 22.33], [10.04, 10.142, 16.558], [6.383, 6.991, 23.856], [9.884, 6.994, 23.855], [4.641, 9.397, 21.844], [4.632, 4.145, 21.848], [2.884, 0.308, 22.329], [10.319, 8.434, 15.517], [9.751, 5.492, 20.098], [1.134, 1.42, 22.046], [4.615, 9.64, 19.67], [4.636, 8.142, 23.429], [9.835, 0.175, 20.209], [2.885, 9.435, 23.798], [8.134, 2.892, 23.426], [7.209, 3.525, 16.646], [5.1, 10.205, 17.801], [8.135, 4.15, 21.844], [6.389, 1.741, 23.854], [8.134, 8.142, 23.431], [9.883, 4.185, 23.801], [6.387, 0.305, 22.329], [3.064, 5.649, 20.274], [0.416, 8.859, 17.966], [3.005, 4.728, 17.104], [8.144, 1.092, 19.515], [0.514, 0.736, 15.359], [1.134, 2.894, 23.434], [2.937, 0.249, 20.263], [2.885, 5.556, 22.334], [9.88, 9.435, 23.802], [3.063, 1.127, 16.248], [2.762, 8.743, 15.803], [4.231, 8.43, 14.273], [0.587, 0.967, 18.019], [0.102, 2.672, 18.051], [6.606, 1.568, 16.323], [5.4, 7.743, 19.312], [9.295, 3.178, 16.774], [5.051, 10.189, 15.317], [6.142, 3.385, 14.69], [7.265, 4.181, 13.617], [1.403, 3.484, 16.146], [6.182, 6.72, 17.865], [9.37, 0.769, 13.102], [3.494, 10.004, 16.837], [8.631, 7.2, 15.042], [6.714, 5.457, 12.599], [1.694, 6.189, 18.169], [1.729, 1.954, 15.247], [4.701, 6.132, 19.835], [8.247, 9.918, 15.155], [8.121, 4.843, 15.104]]}, "structure_after_r2SCAN": {"cell_angstrom": [10.5, 10.5, 29.0], "elements": "O O O O O O O O O O Si O O Si O Si O Si Si Si O O Si O Si Si O O O O O O O O O Si Si Si Si O O O O Si Si Si Si O O O O O O Si O Si Si Si O Si Si O O O Si O O O O O O O O O Hf O O Hf O O O O Hf Hf O Hf Hf O O O O O O O Hf Hf Hf O O O Hf O O O O Hf O O O O O Hf Hf O O O O Hf O O O Hf Hf O O Hf Hf O O O Hf O Hf O O Hf Hf O Hf O Hf O O O Lu O Al O O O O O Al O Al O Al Lu O O Al Al O O", "tags": "11111101011001100110110011000111111010000000110010101101010001010100000021221212222211112112111112211221111222121222221121212211222221111121221111111111111111111111", "positions_angstrom": [[1.832, 5.624, 12.25], [4.192, 6.648, 12.886], [9.331, 9.783, 10.802], [1.212, 0.453, 10.152], [9.992, 5.215, 11.143], [0.281, 2.975, 13.834], [4.453, 9.65, 6.904], [8.386, 3.261, 12.838], [8.537, 1.467, 6.456], [8.445, 7.227, 10.663], [3.397, 5.567, 11.938], [7.376, 3.233, 5.143], [0.946, 4.693, 7.144], [3.577, 2.615, 12.508], [5.747, -0.026, 10.625], [6.876, 3.673, 9.066], [5.668, 2.308, 6.668], [5.371, 0.183, 12.18], [1.261, 2.066, 10.419], [7.638, 4.477, 6.184], [7.564, 4.718, 10.086], [6.958, 2.125, 9.582], [7.037, 1.801, 5.928], [3.736, 7.984, 8.963], [9.718, 2.388, 12.732], [10.348, 10.258, 9.645], [4.227, 7.091, 6.557], [0.634, 2.072, 6.736], [2.06, 8.692, 7.038], [0.235, 7.668, 11.797], [4.004, 4.147, 12.346], [3.78, 5.866, 10.395], [6.777, 0.086, 12.978], [10.413, 2.423, 11.245], [6.252, 7.759, 13.814], [10.15, 5.696, 7.168], [9.285, 8.335, 11.511], [1.544, 3.213, 7.474], [5.978, 0.838, 9.315], [6.539, 0.26, 5.551], [0.088, 8.867, 8.87], [5.784, 6.479, 8.533], [7.687, 3.846, 7.682], [4.573, 2.698, 7.794], [5.843, 6.869, 12.528], [4.778, 6.979, 9.732], [0.469, 8.68, 7.288], [9.09, 5.178, 6.043], [5.691, 7.48, 10.996], [5.279, 3.87, 8.708], [4.218, 9.692, 12.632], [10.352, 9.984, 6.512], [2.54, 2.26, 11.363], [8.241, 10.25, 13.505], [9.738, 0.863, 8.643], [0.296, 6.093, 12.244], [5.798, 6.813, 6.926], [8.842, 5.721, 10.123], [4.536, 1.378, 8.749], [9.944, 0.983, 7.042], [3.575, 8.362, 7.374], [8.661, 8.711, 12.995], [6.461, 5.6, 6.097], [3.046, 2.368, 14.021], [6.073, 9.755, 6.767], [4.934, 1.741, 12.434], [9.519, 5.755, 8.661], [6.605, 8.215, 6.615], [3.15, 3.108, 7.133], [6.627, 10.364, 8.183], [1.504, 2.949, 9.061], [10.481, 7.232, 6.771], [4.518, 1.748, 21.98], [10.148, 6.163, 16.268], [1.016, 8.469, 23.369], [1.013, 9.722, 21.786], [4.524, 5.985, 17.966], [6.265, 5.884, 22.269], [7.277, 5.53, 17.758], [1.018, 6.997, 21.982], [6.264, 4.509, 23.739], [8.012, 9.724, 21.786], [9.765, 5.886, 22.269], [4.518, 3.217, 23.371], [6.207, 5.703, 20.153], [1.068, 5.299, 19.704], [10.154, 4.493, 15.228], [6.777, 8.063, 16.683], [8.015, 7.0, 21.979], [4.416, 3.616, 16.64], [2.529, 6.198, 15.682], [1.019, 4.471, 21.789], [7.075, 3.06, 18.641], [6.253, 0.544, 20.09], [6.594, 10.17, 16.569], [1.072, 10.327, 19.395], [4.722, 2.076, 15.442], [2.767, 2.069, 23.797], [2.765, 4.51, 23.748], [2.813, 9.467, 18.41], [7.921, 4.688, 19.598], [9.761, 2.071, 23.796], [2.767, 7.321, 23.797], [9.383, 3.074, 19.416], [8.214, 0.237, 17.778], [1.201, 7.58, 16.562], [10.074, 5.95, 13.674], [6.265, 9.761, 23.745], [8.016, 1.752, 21.971], [4.516, 6.999, 21.978], [1.439, 3.792, 18.554], [9.763, 0.635, 22.27], [9.947, 10.296, 16.545], [6.264, 7.318, 23.796], [9.765, 7.32, 23.795], [4.522, 9.724, 21.784], [4.513, 4.472, 21.788], [2.765, 0.635, 22.269], [10.175, 8.549, 15.534], [9.647, 5.765, 20.035], [1.015, 1.747, 21.986], [4.503, 9.895, 19.636], [4.517, 8.468, 23.369], [9.738, 0.458, 20.168], [2.766, 9.762, 23.738], [8.015, 3.219, 23.365], [7.122, 3.701, 16.616], [4.998, 10.41, 17.758], [8.016, 4.476, 21.783], [6.27, 2.068, 23.794], [8.015, 8.469, 23.37], [9.764, 4.512, 23.741], [6.268, 0.632, 22.269], [2.924, 5.922, 20.217], [0.353, 9.047, 17.94], [2.895, 4.9, 17.06], [8.035, 1.325, 19.472], [0.48, 0.811, 15.33], [1.016, 3.22, 23.374], [2.82, 0.541, 20.199], [2.766, 5.882, 22.274], [9.76, 9.762, 23.742], [2.972, 1.283, 16.267], [2.694, 8.883, 15.815], [4.192, 8.521, 14.306], [0.471, 1.16, 17.98], [-0.004, 2.856, 18.026], [6.52, 1.736, 16.357], [5.266, 7.982, 19.26], [9.217, 3.308, 16.719], [4.989, 10.322, 15.285], [6.059, 3.478, 14.649], [7.201, 4.258, 13.593], [1.369, 3.634, 16.049], [6.078, 6.92, 17.857], [9.326, 0.832, 13.058], [3.393, 10.158, 16.84], [8.513, 7.276, 15.066], [6.665, 5.514, 12.547], [1.609, 6.364, 18.113], [1.656, 2.068, 15.183], [4.565, 6.365, 19.775], [8.165, 10.091, 15.135], [8.035, 4.977, 15.061]]}, "run_times": ["melt and quench of 2 cells with the learned potential PET-MAD, 64 runs (164 atoms): 2,126 to 6,002 s each on 4 vCPUs (AMD EPYC, Intel Xeon).", "r²SCAN relaxation, 128 runs (164 atoms): 113 to 1,000 s each on 16 vCPUs (AMD EPYC, Intel Xeon).", "HSE06 single point, 4 runs (164 atoms): 379 to 558 s each on 16 vCPUs (AMD EPYC)."]}